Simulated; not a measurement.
{"formula": "Mg4NiRh", "space_group": "I422", "property": "orbital make-up of the electronic states", "method": {"name": "r²SCAN, with Löwdin's projections of the states", "program": "our DFT code", "known_error": "In our tests on 61 crystals, our DFT code and VASP agreed within 0.05 eV on a centre and 1 point on a share nine times in ten, but another choice of orbitals often changes a share by 10 to 60% of itself, and typically moves a centre by 0.1 eV, or by 0.3 for an early metal's d and 0.7 for a metal's p."}, "notes": ["Our DFT code projects the states on free atoms' orbitals, made orthogonal by Löwdin's method, and our own script averages over energy, so counts and shares are approximate.", "A shell's centre is the mean energy of the middle 80% of its filled states, over all its element's atoms, and its marks are the means around their 10% and 90% points. Its count includes its share of the bonds, so a formally empty shell has one too.", "Energies are from the Fermi level, and states are counted down to −12 eV. A shell may have gaps between its marks, so its centre is a mean and needn't be a level. Weight in a distant band can pull a mark far out, and the centre too.", "Densities of states are of both spins, and are converged to about 5%, except beside narrow peaks and in dips. Those at the Fermi level are averaged over about 0.1 eV, so beside a steep edge they take in its tail."], "caution": "Some of these results are doubtful; see the notes after them.", "structure": {"cell": {"a": 6.177, "c": 5.534}, "sites": [["Mg", "8j", 0.3182, 0.8182, 0.25], ["Ni", "2a", 0, 0, 0], ["Rh", "2b", 0, 0, 0.5]], "relaxed_in": "r²SCAN", "starting_structure": "a calculated one, made by putting other elements into a structure from the Materials Project or the Crystallography Open Database and relaxing it with the learned potential PET-OMat"}, "values": {"filled_shells": {"Ni 3d": {"electrons_per_atom": 9.1, "centre_eV": -1.34, "lower_mark_eV": -2.5, "upper_mark_eV": -0.6}, "Rh 4d": {"electrons_per_atom": 9.0, "centre_eV": -2.21, "lower_mark_eV": -3.2, "upper_mark_eV": -0.9}}, "states_at_the_fermi_level_per_eV_per_atom": 0.38, "mean_states_per_eV_per_atom_in_ranges_from_the_fermi_level": {"−1.5 to 0 eV": 1.16, "−0.3 to 0 eV": 0.41, "0 to 0.3 eV": 0.45, "0 to 1.5 eV": 0.35}, "shares_at_the_fermi_level_percent": {"Ni 3d": 20, "Rh 4d": 13, "the rest": 67}, "states_at_the_fermi_level_per_eV_per_atom_of_its_element": {"Ni 3d": 0.45, "Rh 4d": 0.3}}, "ground_state": {"method": "r²SCAN", "program": "our DFT code", "energy_above_hull_meV_per_atom": 16, "magnetic_order": "none"}, "notes_on_the_results": {"notes": ["Within 1.5 eV of the Fermi level the density of states, per eV and atom and averaged over about 0.1 eV, is highest (2.64) at −1.35 eV. It stays above half of that from −1.53 to −1.12 eV, which reaches beyond those 1.5 eV. Within 1.5 eV of the Fermi level it is lowest (0.15) at +0.50 eV.", "The rest of the states lies in shells that aren't named, such as most elements' outer s, or in no orbital, as between the atoms. At the Fermi level it is so large that the named shells are a poor description. Most metals' empty p shells aren't projected on, so their neighbours' counts and shares take in part of that weight."]}, "run_times": {"this_property": ["Our DFT code, r²SCAN single point with density of states (6 atoms, 9×9×9 k-mesh, 16×16×16 k-mesh for the density of states): 18 s on 16 vCPUs (AMD EPYC)."]}}